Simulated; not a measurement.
{"formula": "ScTi2AuN", "space_group": "P4/mmm", "property": "electric field gradients and quadrupole couplings", "method": {"name": "r²SCAN", "program": "dft", "known_error": "These runs use the DFT code's usual PAW data, as the ground state did."}, "notes": ["The gradients are for atoms at rest. Vzz is the tensor's principal value of largest size. A coupling is the size of eQVzz/h, for the isotope's tabulated quadrupole moment Q (Stone, IAEA, INDC(NDS)-0833, 2021).", "Spin–orbit coupling is left out, which can move the gradients at and beside Au. In our tests it moved some heavy elements' by next to nothing, and Bi's in Bi₂Se₃ by over half.", "The gradients are those of the magnetic state, whose order, uneven filling of the orbitals or slight distortion can give a site a gradient or an asymmetry that the structure's symmetry forbids. Where it makes a site's atoms differ, the largest is given. An NQR line leaves out the hyperfine field of that order, which would split it."], "caution": "Some of these results are doubtful; see the notes after them.", "structure": {"cell": {"a": 4.127, "c": 4.353}, "sites": [["Sc", "1a", 0, 0, 0], ["Ti", "2e", 0, 0.5, 0.5], ["Au", "1c", 0.5, 0.5, 0], ["N", "1b", 0, 0, 0.5]], "relaxed_in": "r²SCAN", "starting_structure": "a calculated one from the Alexandria database"}, "values": {"sites": {"Sc": {"Vzz_1e21_V_per_m2": -4.95, "asymmetry": 0.05, "isotope": "45Sc", "quadrupole_coupling_size_MHz": 26.3, "highest_NQR_line_MHz": 5.64}, "Ti": {"Vzz_1e21_V_per_m2": -8.92, "asymmetry": 0.26, "isotope": "49Ti", "quadrupole_coupling_size_MHz": 53.3, "highest_NQR_line_MHz": 11.3}, "Au": {"Vzz_1e21_V_per_m2": -2.72, "asymmetry": 0.28, "Vzz_axis": "along c", "isotope": "197Au", "quadrupole_coupling_size_MHz": 36.0, "highest_NQR_line_MHz": 18.2}, "N": {"Vzz_1e21_V_per_m2": 0.44, "asymmetry": 0.12, "isotope": "14N", "quadrupole_coupling_size_MHz": 0.217, "highest_NQR_line_MHz": 0.169}}}, "ground_state": {"method": "r²SCAN", "program": "dft", "energy_above_hull_meV_per_atom": 35, "magnetic_order": "antiferromagnetic", "kind_of_order_is_decided_in_this_method": false}, "notes_on_the_results": {"notes": ["By Löwdin's projections in the DFT code, Au's d orbitals hold 9.52 electrons, and dxy + dx²−y² − (dxz + dyz)/2 − dz² is −0.01, with z along the axis of Vzz. These counts move charge from anions to cations, so they compare only between sites with like neighbours, and to about 0.03 electron. A positive imbalance makes Vzz more positive, but uneven p orbitals, which aren't counted, often outweigh it.", "The gradient at Au is less sure than the known error says. Those of linear gold(I) were 11 to 38% too small, and those of square-planar gold(III) up to 1.9 mm/s off, most of all where the measured one is near zero.", "At Sc, Ti and N, a coarser mesh of k-points may change the gradient by up to a quarter, or by 0.04 × 10²¹ V/m² where it is small.", "The remaining notes are on the crystal's structure and ground state.", "The magnetic order is undecided, since the lowest states are too close to rank with confidence. Only some starts reach its moments, and DFT often gives such a metal moments that the real one lacks, so this one's may not be real.", "In its magnetic order, a distortion strains the crystal by up to 0.4%, which is averaged out in the structure that is given."]}, "run_times": {"this_property": ["r²SCAN single point with electric field gradients (10 atoms, 2,600 k-points, spin-polarised): 93 s on 16 vCPUs (Intel Xeon).", "r²SCAN single point with electric field gradients on a coarser k-mesh as a check (10 atoms, 1,232 k-points, spin-polarised): 69 s on 16 vCPUs (Intel Xeon).", "r²SCAN single point (10 atoms, 576 k-points, spin-polarised): 50 s on 16 vCPUs (AMD EPYC).", "Together these used 57 vCPU-minutes."]}}